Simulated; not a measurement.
{"formula": "Y2Pt8B", "space_group": "Amm2", "property": "electric field gradients and quadrupole couplings", "method": {"name": "r²SCAN", "program": "dft", "known_error": "These runs use's own PAW data, which differ from the ground state's."}, "notes": ["The gradients are for atoms at rest. Vzz is the tensor's principal value of largest size. A coupling is the size of eQVzz/h, for the isotope's tabulated quadrupole moment Q (Stone, IAEA, INDC(NDS)-0833, 2021). A site's number counts its element's sites in the structure's order.", "Spin–orbit coupling is left out, which can move the gradients at and beside Pt. In our tests it moved some heavy elements' by next to nothing, and Bi's in Bi₂Se₃ by over half."], "caution": "Some of these results are doubtful; see the notes after them.", "values": {"sites": {"Y": {"Vzz_1e21_V_per_m2": 3.43, "asymmetry": 0.91}, "Pt1": {"Vzz_1e21_V_per_m2": 22.2, "asymmetry": 0.81, "Vzz_axis": "along c"}, "Pt2": {"Vzz_1e21_V_per_m2": -27.6, "asymmetry": 0.4, "Vzz_axis": "along c (towards a neighbouring B)"}, "Pt3": {"Vzz_1e21_V_per_m2": -24.1, "asymmetry": 0.31, "Vzz_axis": "along a"}, "Pt4": {"Vzz_1e21_V_per_m2": 15.0, "asymmetry": 0.7, "Vzz_axis": "at 64° to its shortest bond (to B)"}, "Pt5": {"Vzz_1e21_V_per_m2": -18.6, "asymmetry": 0.88, "Vzz_axis": "at 53° to its shortest bond (to Pt)"}, "B": {"Vzz_1e21_V_per_m2": 1.37, "asymmetry": 0.64, "isotope": "11B", "quadrupole_coupling_size_MHz": 1.34, "highest_NQR_line_MHz": 0.716}}}, "structure": {"cell": {"a": 4.253, "b": 16.717, "c": 5.305}, "sites": [["Y", "4d", 0, 0.1189, 0], ["Pt", "2a", 0, 0, 0.4446], ["Pt", "2b", 0.5, 0, 0.8511], ["Pt", "4d", 0, 0.1976, 0.4974], ["Pt", "4e", 0.5, 0.1037, 0.4547], ["Pt", "4e", 0.5, 0.2434, 0.759], ["B", "2b", 0.5, 0, 0.2345]], "relaxed_in": "r²SCAN", "starting_structure": "a calculated one, made by putting other elements into a structure from the Materials Project or the Crystallography Open Database and relaxing it with the learned potential PET-OMat"}, "ground_state": {"method": "r²SCAN", "program": "dft", "energy_above_hull_meV_per_atom": 32, "magnetic_order": "none"}, "notes_on_the_results": {"notes": ["By Löwdin's projections in the DFT code, Pt1's d orbitals hold 9.00 electrons, and dxy + dx²−y² − (dxz + dyz)/2 − dz² is −0.14, with z along the axis of Vzz; Pt2's d orbitals hold 8.99 electrons, and dxy + dx²−y² − (dxz + dyz)/2 − dz² is +0.25, with z along the axis of Vzz; Pt3's d orbitals hold 8.98 electrons, and dxy + dx²−y² − (dxz + dyz)/2 − dz² is +0.19, with z along the axis of Vzz. These counts move charge from anions to cations, so they compare only between sites with like neighbours, and to about 0.03 electron. A positive imbalance makes Vzz more positive, but uneven p orbitals, which aren't counted, often outweigh it.", "The gradient at Pt1, Pt2, Pt3, Pt4 and Pt5 is what is left of large parts that cancel.", "At Y and B, a coarser mesh of k-points may change the gradient by up to a quarter, or by 0.04 × 10²¹ V/m² where it is small.", "We haven't compared a gradient at Pt1, Pt2, Pt3, Pt4 and Pt5 with measurement, so the known error doesn't cover it.", "Where the asymmetry is near 1, Vzz's sign and axis say little."]}, "run_times": {"this_property": ["r²SCAN single point with electric field gradients (11 atoms, 960 k-points): 2.6 min on 4 vCPUs (Intel Xeon).", "r²SCAN single point with electric field gradients on a coarser k-mesh as a check (11 atoms, 480 k-points): 40 s on 4 vCPUs (Intel Xeon).", "r²SCAN single point (11 atoms, 480 k-points): 74 s on 4 vCPUs (AMD EPYC).", "Together these used 18 vCPU-minutes."]}}